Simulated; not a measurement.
{"material": "amorphous Ta₀.₇Zn₀.₃O₁.₄₉N₀.₃₇ on GaN", "family": "amorphous insulators on GaN and silicon carbide", "design": {"channel": "GaN", "host": "Ta", "guest": "Zn", "share": 0.3, "nitrogen": 0.2}, "what": "one cell of amorphous Ta₀.₇Zn₀.₃O₁.₄₉N₀.₃₇", "formula": "Ta26Zn11N14O55", "method": "Quenched from the melt with the learned potential PET-MAD, which also gave the vibrations, and relaxed with its cell in r²SCAN (our DFT code). The gap with vibrations is from one snapshot, so its difference from the gap at rest is noisy. A gap is at Γ. It passes over one filled level for every 20 anions, and up to as many empty ones that are spread over fewer than ten atoms. The optical permittivity is from r²SCAN in VASP.", "check_against_measurements": {"summary": "Barriers for holes were compared with 18 photoemission values from three groups, mostly of simple oxides on GaN. A change of insulator within one group's values was 0.63 eV off, against 1.03 eV for predicting no change, but among the metal oxides alone it was hardly better than predicting no change. Barriers for electrons failed the same check (1.6 eV off, no better than no change), and oxynitrides, the interface's own dipole and the other properties are unchecked.", "properties": {"barrier for holes": {"bar": "missed, with an error in a change of 0.63 eV, where 0.5 was allowed and predicting no change gives 1.03", "least_change_taken_as_resolved": "0.65 eV"}}, "failed": {"barrier for electrons": "an error in a change of 1.63 eV, against a bar of 0.50 and 1.60 for predicting no change"}}, "known_limit": "Against 12 measured cases on GaN and SiC, ten of this method's conduction edges were within about 0.8 eV, as often high as low. MgO's was about 3 eV too low, and that of an oxide of Al and Ti 1.5 eV too high. So a change in the barrier for electrons between insulators was no better than predicting none.", "caveats": ["By our own rule, a cell is partly crystallised if its cations' strongest Bragg peak is over half a perfect crystal's. Glassy ones have 0.15 to 0.4 of it, and some lie between.", "The hybrid's gaps of these glasses can miss those of real films by about 2 eV either way. Silica's is 9.9 eV against a measured 8.9 (Afanas'ev and Stesmans, 2000), and MgO's barriers on GaN are 2.3 eV for holes and 0.1 for electrons, against a measured 1.2 and 2.8 (Supardan and colleagues, 2019)."], "quench_ps": 14.4, "partly_crystallised": false, "density_g_cm3": 7.475, "optical_permittivity_zz": 4.845, "gap_ev": {"r2scan": 3.233, "hse06": 4.119, "dielectric_dependent_pbe0": 4.519, "dielectric_dependent_pbe0_with_vibrations": 4.271}, "cations": {"Ta": {"anions_around": 5.692, "median_bond_angstrom": 1.995}, "Zn": {"anions_around": 3.909, "median_bond_angstrom": 2.01}}, "largest_force_left_ev_angstrom": 0.032, "structure_from_learned_potential": {"lattice_angstrom": [[11.297, 0.0, 0.0], [0.0, 11.297, 0.0], [0.0, 0.0, 11.297]], "sites_fractional": [["O", 0.6908, 0.757, 0.5206], ["O", 0.9254, 0.9921, 0.327], ["O", 0.4828, 0.8673, 0.0634], ["O", 0.0782, 0.0816, 0.0838], ["N", 0.6814, 0.836, 0.2531], ["O", 0.6136, 0.0851, 0.29], ["Zn", 0.8724, 0.4616, 0.4018], ["Zn", 0.9403, 0.5596, 0.7569], ["Ta", 0.3532, 0.3418, 0.8304], ["O", 0.9117, 0.0568, 0.6319], ["Ta", 0.377, 0.2802, 0.4552], ["O", 0.7656, 0.2785, 0.2711], ["N", 0.9345, 0.8848, 0.051], ["Zn", 0.8302, 0.9079, 0.2034], ["Zn", 0.6114, 0.4091, 0.566], ["O", 0.0059, 0.2398, 0.2228], ["Ta", 0.5268, 0.8421, 0.9016], ["O", 0.5026, 0.6535, 0.4107], ["O", 0.9985, 0.2873, 0.6562], ["O", 0.1946, 0.3368, 0.8274], ["Ta", 0.0399, 0.3912, 0.164], ["Ta", 0.5521, 0.9411, 0.2055], ["Ta", 0.6597, 0.6984, 0.3559], ["O", 0.526, 0.3015, 0.1886], ["N", 0.7987, 0.0047, 0.897], ["N", 0.5179, 0.9958, 0.8296], ["Ta", 0.1333, 0.6087, 0.3107], ["O", 0.3607, 0.7958, 0.8754], ["O", 0.2994, 0.6089, 0.3125], ["N", 0.3297, 0.3664, 0.3132], ["Ta", 0.8271, 0.8142, 0.9182], ["O", 0.8152, 0.6717, 0.8238], ["O", 0.5199, 0.21, 0.551], ["O", 0.6912, 0.8483, 0.7565], ["Zn", 0.0721, 0.2285, 0.828], ["O", 0.0755, 0.9637, 0.8581], ["Ta", 0.914, 0.0611, 0.0154], ["N", 0.0472, 0.7523, 0.2673], ["O", 0.0867, 0.6211, 0.711], ["Ta", 0.0515, 0.9533, 0.6825], ["N", 0.7579, 0.1979, 0.7302], ["O", 0.3472, 0.1275, 0.4041], ["O", 0.1136, 0.7261, 0.9302], ["Zn", 0.6208, 0.1053, 0.454], ["Ta", 0.6572, 0.2081, 0.1556], ["Ta", 0.1751, 0.707, 0.6068], ["Ta", 0.7128, 0.6884, 0.6749], ["O", 0.6407, 0.0218, 0.6137], ["O", 0.8498, 0.6176, 0.6112], ["O", 0.6098, 0.557, 0.6537], ["Zn", 0.0568, 0.8941, 0.3827], ["O", 0.7852, 0.1483, 0.4583], ["Ta", 0.354, 0.3248, 0.153], ["Ta", 0.8854, 0.1567, 0.3095], ["O", 0.2903, 0.0101, 0.9715], ["O", 0.4545, 0.4117, 0.7002], ["O", 0.3878, 0.9823, 0.586], ["O", 0.9877, 0.2199, 0.4471], ["N", 0.0301, 0.4673, 0.314], ["O", 0.4062, 0.2731, 0.9742], ["O", 0.194, 0.9735, 0.2943], ["O", 0.8493, 0.4305, 0.8138], ["Ta", 0.4523, 0.5254, 0.3077], ["Ta", 0.218, 0.0252, 0.132], ["O", 0.1862, 0.8559, 0.0828], ["O", 0.7842, 0.3814, 0.529], ["O", 0.25, 0.81, 0.4759], ["O", 0.1307, 0.5841, 0.1233], ["Zn", 0.4455, 0.0985, 0.9562], ["O", 0.1948, 0.3661, 0.0873], ["Ta", 0.8496, 0.2383, 0.589], ["Zn", 0.8253, 0.5744, 0.1772], ["N", 0.4358, 0.909, 0.3186], ["O", 0.3939, 0.191, 0.7529], ["O", 0.9056, 0.874, 0.7457], ["O", 0.5528, 0.6924, 0.8084], ["O", 0.3191, 0.1528, 0.1629], ["O", 0.1005, 0.6212, 0.4774], ["Zn", 0.2695, 0.5434, 0.0232], ["O", 0.68, 0.8063, 0.9849], ["N", 0.3583, 0.5179, 0.8783], ["Ta", 0.3149, 0.9538, 0.423], ["O", 0.1898, 0.8474, 0.7153], ["Ta", 0.1172, 0.1944, 0.5602], ["O", 0.3295, 0.6422, 0.6432], ["O", 0.6954, 0.2804, 0.0035], ["O", 0.1287, 0.1124, 0.7131], ["O", 0.1362, 0.0269, 0.5185], ["O", 0.8887, 0.6744, 0.0475], ["Ta", 0.8034, 0.2892, 0.874], ["Ta", 0.0394, 0.7425, 0.0917], ["Zn", 0.9225, 0.6947, 0.4749], ["Ta", 0.2079, 0.8633, 0.903], ["O", 0.5029, 0.4164, 0.4367], ["Ta", 0.7748, 0.0015, 0.7287], ["N", 0.2442, 0.2992, 0.5529], ["O", 0.9007, 0.4404, 0.0973], ["O", 0.0262, 0.8249, 0.5508], ["N", 0.9426, 0.2148, 0.9291], ["O", 0.5641, 0.0787, 0.083], ["O", 0.6061, 0.5698, 0.2407], ["Ta", 0.4854, 0.0741, 0.6762], ["O", 0.3999, 0.4946, 0.1349], ["Ta", 0.4411, 0.5761, 0.746], ["N", 0.8148, 0.6174, 0.3502], ["N", 0.8162, 0.0935, 0.1474]]}, "structure_after_r2scan": {"lattice_angstrom": [[11.203, -0.028, 0.094], [-0.028, 11.57, 0.163], [0.094, 0.163, 11.143]], "sites_fractional": [["O", 0.6849, 0.76, 0.5264], ["O", 0.9222, 0.9923, 0.3255], ["O", 0.4821, 0.8689, 0.0628], ["O", 0.0787, 0.0801, 0.0885], ["N", 0.6738, 0.8407, 0.258], ["O", 0.6175, 0.0818, 0.2864], ["Zn", 0.8834, 0.4723, 0.4055], ["Zn", 0.9338, 0.5597, 0.7648], ["Ta", 0.3527, 0.341, 0.825], ["O", 0.9122, 0.0558, 0.634], ["Ta", 0.3767, 0.2909, 0.4658], ["O", 0.7686, 0.2709, 0.2621], ["N", 0.9336, 0.8837, 0.0547], ["Zn", 0.8234, 0.9145, 0.2045], ["Zn", 0.6336, 0.4317, 0.5489], ["O", 0.0081, 0.2508, 0.2153], ["Ta", 0.5281, 0.8414, 0.8979], ["O", 0.5046, 0.6471, 0.4054], ["O", 0.0097, 0.28, 0.6434], ["O", 0.1937, 0.3334, 0.8299], ["Ta", 0.0413, 0.4047, 0.1656], ["Ta", 0.5459, 0.9455, 0.2024], ["Ta", 0.6603, 0.7027, 0.3615], ["O", 0.5291, 0.2988, 0.1851], ["N", 0.7951, 0.0007, 0.9013], ["N", 0.5206, 0.995, 0.8292], ["Ta", 0.1395, 0.6077, 0.3173], ["O", 0.361, 0.8019, 0.8737], ["O", 0.3071, 0.603, 0.3088], ["N", 0.3352, 0.3637, 0.313], ["Ta", 0.8252, 0.8119, 0.9234], ["O", 0.8125, 0.6723, 0.8307], ["O", 0.5092, 0.1932, 0.5354], ["O", 0.6884, 0.8477, 0.7655], ["Zn", 0.0743, 0.2251, 0.8085], ["O", 0.076, 0.9694, 0.8573], ["Ta", 0.9189, 0.0573, 0.0099], ["N", 0.0513, 0.7478, 0.2748], ["O", 0.0843, 0.6198, 0.7254], ["Ta", 0.0516, 0.9526, 0.6793], ["N", 0.7598, 0.1937, 0.7245], ["O", 0.2889, 0.1435, 0.4384], ["O", 0.116, 0.7326, 0.9381], ["Zn", 0.6294, 0.1012, 0.4513], ["Ta", 0.6579, 0.2038, 0.1528], ["Ta", 0.1696, 0.7052, 0.6153], ["Ta", 0.7098, 0.6905, 0.6827], ["O", 0.6399, 0.0205, 0.6128], ["O", 0.8462, 0.6185, 0.6171], ["O", 0.6142, 0.5547, 0.6585], ["Zn", 0.0466, 0.8903, 0.3827], ["O", 0.7922, 0.1509, 0.4527], ["Ta", 0.3559, 0.3218, 0.1498], ["Ta", 0.8927, 0.1564, 0.3013], ["O", 0.292, 0.0113, 0.9729], ["O", 0.4479, 0.4144, 0.6885], ["O", 0.3811, 0.98, 0.5902], ["O", 0.0029, 0.2043, 0.4406], ["N", 0.0387, 0.4668, 0.3218], ["O", 0.4079, 0.2724, 0.9719], ["O", 0.183, 0.9756, 0.2988], ["O", 0.8504, 0.4239, 0.8107], ["Ta", 0.459, 0.5207, 0.2992], ["Ta", 0.2196, 0.0256, 0.1369], ["O", 0.1812, 0.8621, 0.0869], ["O", 0.7957, 0.3785, 0.5246], ["O", 0.2538, 0.8069, 0.4766], ["O", 0.1303, 0.5838, 0.1282], ["Zn", 0.4462, 0.101, 0.9508], ["O", 0.1996, 0.3744, 0.0869], ["Ta", 0.8615, 0.2339, 0.5835], ["Zn", 0.7964, 0.5735, 0.1746], ["N", 0.4186, 0.9363, 0.3127], ["O", 0.4019, 0.1918, 0.7518], ["O", 0.9022, 0.874, 0.7481], ["O", 0.5496, 0.6924, 0.8022], ["O", 0.3131, 0.1586, 0.1678], ["O", 0.1038, 0.6175, 0.4854], ["Zn", 0.2703, 0.539, 0.023], ["O", 0.6762, 0.7993, 0.9905], ["N", 0.3618, 0.5102, 0.8774], ["Ta", 0.299, 0.955, 0.4334], ["O", 0.1845, 0.8443, 0.7192], ["Ta", 0.1423, 0.1882, 0.5418], ["O", 0.3263, 0.6437, 0.6459], ["O", 0.6939, 0.2737, 0.9956], ["O", 0.14, 0.1091, 0.6982], ["O", 0.128, 0.0065, 0.519], ["O", 0.8848, 0.6787, 0.0538], ["Ta", 0.8059, 0.282, 0.8669], ["Ta", 0.036, 0.7455, 0.0982], ["Zn", 0.9206, 0.6964, 0.4769], ["Ta", 0.2089, 0.8694, 0.9062], ["O", 0.511, 0.4161, 0.4349], ["Ta", 0.7729, 0.0014, 0.7322], ["N", 0.2446, 0.3208, 0.5622], ["O", 0.8971, 0.451, 0.1082], ["O", 0.0241, 0.8163, 0.5561], ["N", 0.9458, 0.2066, 0.919], ["O", 0.5622, 0.0784, 0.0797], ["O", 0.6182, 0.5732, 0.2349], ["Ta", 0.4828, 0.0716, 0.6734], ["O", 0.4099, 0.491, 0.1312], ["Ta", 0.4421, 0.5725, 0.7406], ["N", 0.8126, 0.621, 0.3583], ["N", 0.8202, 0.0932, 0.1428]]}, "run_times": ["r²SCAN and HSE06 on the channel's crystal in our DFT code (4 atoms): 11 s on 16 vCPUs (Intel Xeon).", "melt, quench and vibrations of the glass with PET-MAD, 6 runs (106 atoms): 2,419 to 3,362 s each on 4 vCPUs (AMD EPYC).", "r²SCAN relaxation of the glass in our DFT code, 6 runs (106 atoms): 447 to 1,446 s each on 16 vCPUs (Intel Xeon).", "levels of the glass in our DFT code, once with HSE06 and twice with dielectric-dependent PBE0, 6 runs (106 atoms): 379 to 686 s each on 16 vCPUs (Intel Xeon).", "melt and quench of the insulator on the channel with PET-MAD, 10 runs (291 atoms): 920 to 1,784 s each on 16 vCPUs (AMD EPYC, Intel Xeon).", "r²SCAN relaxation of the stack in our DFT code, 10 runs (381 atoms): 364 to 1,590 s each on 16 vCPUs (Intel Xeon)."]}